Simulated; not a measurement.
{"formula": "Ca3Pd2Ag3", "space_group": "P-62m", "property": "plasma frequency and Fermi velocity", "method": {"name": "r²SCAN", "program": "The DFT code and BoltzTraP2 26.3.1", "known_error": "In our tests on 28 metals, its plasma frequencies missed the measured ones by 13% in the median and were mostly too high, most of all in the magnets Fe and FeSn, at 1.7 and 2.6 times the measured."}, "notes": ["BoltzTraP2 interpolated the bands from 629 irreducible k-points. The sums over the Fermi surface are at 300 K, without spin–orbit coupling. The plasma frequency is Drude's, unscreened. All electrons are taken to have one mean free path λ, which isn't calculated. Correlations that make electrons heavier are left out."], "values": {"plasma_frequency_eV": 5.05, "rms_fermi_velocity_1e5_m_per_s": 7.87, "resistivity_times_mean_free_path_1e-16_ohm_m2": 15.7, "lowest_plasma_frequency_eV": 4.37, "highest_plasma_frequency_eV": 5.36, "resistivity_times_mean_free_path_along_best_axis_1e-16_ohm_m2": 13.4, "resistivity_times_mean_free_path_along_worst_axis_1e-16_ohm_m2": 23.8}, "structure": {"cell": {"a": 7.159, "c": 4.018}, "sites": [["Ca", "3f", 0.3946, 0, 0], ["Pd", "2d", "1/3", "2/3", 0.5], ["Ag", "3g", 0.7672, 0, 0.5]], "relaxed_in": "r²SCAN", "starting_structure": "a calculated one from the Alexandria database"}, "ground_state": {"method": "r²SCAN", "program": "dft", "energy_above_hull_meV_per_atom": 26, "magnetic_order": "none"}, "notes_on_the_results": {"notes": ["The plasma frequency is 5.36 eV in the ab plane and 4.37 along c, with a root mean square of 5.05. On their own k-mesh, these sums have 0.35 states per eV and atom at the Fermi level.", "The resistivity times λ is 13.4 × 10⁻¹⁶ Ω m² in the ab plane and 23.8 along c, with a harmonic mean of 15.7."]}, "run_times": {"this_property": ["r²SCAN single point with band energies, 2 runs (8 atoms, 360 k-points): 24 s (bands at 56 k-points) and 49 s (bands at 108 k-points) on 4 vCPUs (AMD EPYC).", "r²SCAN single point with band energies, 5 runs (8 atoms, 360 k-points): from 11 s (bands at 252 k-points) to 25 s (bands at 629 k-points) on 16 vCPUs (AMD EPYC), summing to 90 s.", "BoltzTraP2, band interpolation and Boltzmann transport, 4 runs (8 atoms, 4 bands): from 10 s (108 irreducible k-points) to 16 s (629 irreducible k-points) on 4 vCPUs (AMD EPYC), summing to 49 s.", "Together these used 32 vCPU-minutes."]}}